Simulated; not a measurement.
{"formula": "Rh4Pt5Zn", "space_group": "P4/mmm", "property": "plasma frequency and Fermi velocity", "method": {"name": "r²SCAN", "program": "The DFT code and BoltzTraP2 26.3.1", "known_error": "In our tests on 28 metals, its plasma frequencies missed the measured ones by 13% in the median and were mostly too high, most of all in the magnets Fe and FeSn, at 1.7 and 2.6 times the measured."}, "notes": ["BoltzTraP2 interpolated the bands from 2380 irreducible k-points. The sums over the Fermi surface are at 300 K, without spin–orbit coupling. The plasma frequency is Drude's, unscreened. All electrons are taken to have one mean free path λ, which isn't calculated. Correlations that make electrons heavier are left out.", "These are the figures of the magnetic order that is given, and can change much with that order.", "The remaining notes are on the crystal's structure and ground state.", "The magnetic orders were compared without spin–orbit coupling, which is strong on Rh, and can change which is lowest.", "r²SCAN can give a metal moments that are too large, or that the real one lacks, and can choose the wrong order."], "structure": {"cell": {"a": 2.747, "c": 19.186}, "sites": [["Rh", "2g", 0, 0, 0.1008], ["Rh", "2g", 0, 0, 0.3012], ["Pt", "1c", 0.5, 0.5, 0], ["Pt", "2h", 0.5, 0.5, 0.2011], ["Pt", "2h", 0.5, 0.5, 0.4038], ["Zn", "1b", 0, 0, 0.5]], "relaxed_in": "r²SCAN", "starting_structure": "a calculated one from the Alexandria database"}, "values": {"plasma_frequency_eV": 5.53, "rms_fermi_velocity_1e5_m_per_s": 3.68, "resistivity_times_mean_free_path_1e-16_ohm_m2": 6.86, "lowest_plasma_frequency_eV": 3.81, "highest_plasma_frequency_eV": 6.21, "resistivity_times_mean_free_path_along_best_axis_1e-16_ohm_m2": 5.24, "resistivity_times_mean_free_path_along_worst_axis_1e-16_ohm_m2": 18.1}, "ground_state": {"method": "r²SCAN", "program": "dft", "energy_above_hull_meV_per_atom": 32, "magnetic_order": "antiferromagnetic"}, "notes_on_the_results": {"notes": ["The plasma frequency is 6.21 eV in the ab plane and 3.81 along c, with a root mean square of 5.53. On their own k-mesh, these sums have 1.25 states per eV and atom at the Fermi level.", "The resistivity times λ is 5.24 × 10⁻¹⁶ Ω m² in the ab plane and 18.1 along c, with a harmonic mean of 6.86."]}, "run_times": {"this_property": ["r²SCAN single point with band energies, 16 runs (10 atoms, 676 k-points, spin-polarised): from 16 s (bands at 77 k-points) to 3.0 min (bands at 320 k-points) on 16 vCPUs, summing to 21 min.", "BoltzTraP2, band interpolation and Boltzmann transport, 5 runs (10 atoms, 44 bands): from 11 s (165 irreducible k-points) to 69 s (2,380 irreducible k-points) on 4 vCPUs (AMD EPYC), summing to 2.3 min.", "Together these used 5.9 vCPU-hours."]}}